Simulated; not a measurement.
{"formula": "Ca2Ag5Zn2", "space_group": "P4/mmm", "property": "optical response and colour of a metal", "method": {"name": "r²SCAN", "program": "dft", "known_error": "In our tests on 21 metals, its reflectance near 633 nm missed the measured one by 4 percentage points in the median, but by 19 to 28 in copper, TiN and AuAl₂, and in an earlier test by 38 in VN."}, "notes": ["The spectrum is that of independent particles, without local fields or spin–orbit coupling. The free electrons' damping isn't calculated, but taken as 0.1 eV. The transitions between bands are smeared by 0.1 eV, and their lifetimes, which would smooth peaks and dips, are left out.", "A reflectance is a flat surface's at normal incidence, and the colour is that of its mirror reflection in daylight. They and ε are means over polarisations. The film is free-standing and has that mean ε, and the sunlight is AM1.5G. The sphere is far smaller than the wavelength, and a value for a range is a mean over photon energy.", "r²SCAN puts the filled d bands of Ag too high, so any transitions from them begin too low, in a true metal by some tenths of an eV.", "The lowest plasmon is taken as the first energy at which ε₁ rises through zero with an ε₂ under 2, or under 5 if that zero is sharp. The strongest peak of energy loss can lie far higher. Over 8 eV ε₁ often grazes zero, so the plasmon can be many eV wide, and another zero could have counted. Its energy hasn't been tested against measurement."], "structure": {"cell": {"a": 4.326, "c": 9.689}, "sites": [["Ca", "1a", 0, 0, 0], ["Ca", "1b", 0, 0, 0.5], ["Ag", "1c", 0.5, 0.5, 0], ["Ag", "4i", 0, 0.5, 0.2228], ["Zn", "2h", 0.5, 0.5, 0.3739]], "relaxed_in": "r²SCAN", "starting_structure": "a calculated one from the Alexandria database"}, "values": {"unscreened_plasma_energy_of_free_electrons_eV": 6.02, "least_unscreened_plasma_energy_over_polarisations_eV": 4.8, "polarisation_of_plasmon_and_onset": "across c", "lowest_plasmon_eV": 8.72, "interband_onset_eV": null, "reflectance_percent": {"450 nm": 76, "550 nm": 78, "633 nm": 82, "650 nm": 83}, "permittivity_at_633_nm": {"ε1": -16, "ε2": 7.9}, "interband_ε2": {"0.5 eV": 97, "0.75 eV": 56, "1 eV": 36, "1.25 eV": 19, "1.5 eV": 15, "2 eV": 7.2, "3 eV": 2.9, "5 eV": 4.1}, "plasmonic_quality_−ε1/ε2_at_633_nm": 2.1, "colour_CIELAB": {"L*": 91, "a*": 1, "b*": 3, "C*": 3}, "sunlight_absorbed_by_an_opaque_piece_percent": 18, "daylight_through_a_10_nm_film_percent": 40, "width_of_hyperbolic_range_eV": 0.0, "absorption_of_a_small_sphere_in_water_um2_per_um3": {"400 to 700 nm": 26, "700 to 1350 nm": 2.3}, "mean_interband_ε2_from_800_to_2500_nm": 40}, "ground_state": {"method": "r²SCAN", "program": "dft", "energy_above_hull_meV_per_atom": 59, "magnetic_order": "none"}, "notes_on_the_results": {"notes": ["The free electrons' plasma energy is 6.02 eV (6.6 across c and 4.8 along c). The plasmon is given for light polarised across c, where the crystal conducts best. That polarisation's ε₁ first rises through zero at 4.19 eV, but with an ε₂ of 2.3 that is too damped to count as a plasmon. With such a loss a zero counts only if its width is under a fifth of its energy, and this one's width is 1.27 eV. The lowest zero that is sharp, or has little loss, is the plasmon at 8.72 eV.", "Up to 8 eV, the mean ε₂ of the transitions between bands has a local peak of 4.1 at 5.0 eV. For light polarised across c, the ε₂ of the transitions between bands is already over 1 at 0.3 eV, the lowest energy that is looked at, so no onset is given. A clear window, in which it stays under 1 just above the plasmon, is looked for only where the plasmon lies under 5 eV.", "Between 0.5 and 5 eV, a small sphere of it in water absorbs with its most prominent peak at 3.53 eV, where its cross-section for each volume is 165 μm² per μm³ and ε is −3.2 + 2.0i. The sphere's plasmon needs ε₁ near −3.5 and a small ε₂.", "From 4.98 eV to 5.50 eV, ε₁ is negative for one polarisation and positive for another. But to count as hyperbolic it has to be larger in size than ε₂ in both, and no such range is 0.05 eV wide. Within that stretch it comes nearest at 5.25 eV, where ε is −0.50 + 4.0i across c and 0.52 + 4.2i along c."]}, "run_times": {"this_property": ["r²SCAN single point with independent-particle optics (9 atoms, 300 k-points, 75-point k-mesh for the optics, 137 bands, k·p interpolation between the k-points): 47 s on 4 vCPUs (AMD EPYC)."]}}